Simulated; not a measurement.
{"formula": "Cs(NH3)NH2", "space_group": "Pnma", "property": "self-trapping of a carrier as a small polaron", "of": {"carrier": "electron"}, "method": {"name": "r²SCAN supercell at one k-point, searched from several distortions in PBEsol, with the carrier's self-interaction avoided by taking its energy from an orbital of the distorted, neutral cell and its forces from a run with a twentieth of it", "program": "VASP 6.6.1, with our DFT code for the permittivities", "known_error": "In 34 cases in oxides and halides, of which only three were free holes, it agreed with measurement on whether a carrier traps itself."}, "notes": ["A starting distortion around a single atom was calculated for Cs and H, and for no other element. A lower state may have been missed, since the starting structures covered three of the four sites of H.", "Only a few of the crystal's bonds and sites were distorted, so a trap elsewhere isn't ruled out.", "The remaining notes are on the crystal's structure and ground state.", "The gap in r²SCAN is typically 20 to 30% too narrow, by our tests."], "caution": "The crystal's structure or ground state is in some doubt; see the notes after the results.", "values": {"trapping_energy_eV": 0.0}, "structure": {"cell": {"a": 7.167, "b": 5.336, "c": 9.915}, "sites": [["Cs", "4c", 0.2205, 0.25, 0.071], ["N", "4c", 0.1426, 0.25, 0.376], ["N", "4c", 0.4945, 0.25, 0.7398], ["H", "4c", 0.1252, 0.25, 0.4784], ["H", "4c", 0.1362, 0.25, 0.756], ["H", "4c", 0.2849, 0.25, 0.3667], ["H", "8d", 0.0488, 0.5933, 0.2928]], "relaxed_in": "r²SCAN", "starting_structure": "a calculated one from the Materials Project"}, "ground_state": {"method": "r²SCAN", "program": "our DFT code", "energy_above_hull_meV_per_atom": 0, "magnetic_order": "none"}, "notes_on_the_results": {"notes": ["The supercell has 128 atoms, and its images lie 12.2 Å apart. In that cell, at one mean-value k-point, away from Γ, VASP relaxed four starting distortions with PBEsol, in which none bound the electron, and then the likeliest of them with r²SCAN. In r²SCAN, at that k-point, the undistorted cell's lowest empty orbital is 57% on N, 24% on Cs and 19% on H, counting only what lies within spheres about the atoms, which would miss much of it if it is s-like.", "No self-trapped electron was found. From the likeliest starting structure it spread too far to count as localised in both functionals, even when the forces that it exerts on the atoms were artificially increased. So the trapping energy is given as 0. A large polaron, wider than the cell, isn't ruled out.", "The remaining notes are on the crystal's structure and ground state.", "Learned potentials relaxed some other structures of this formula and put them higher, and DFT didn't calculate them, so one may still be lower."]}, "run_times": {"this_property": ["Our DFT code, r²SCAN single point (32 atoms, 36 k-points): 10 s on 4 vCPUs (Intel Xeon).", "Our DFT code, r²SCAN DFPT Γ-point phonons, permittivity and Born charges with their ground state (32 atoms, 36 k-points, further k-points of its own for the field's response): 45 s on 16 vCPUs (AMD EPYC)."]}}